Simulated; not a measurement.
{"formula": "BaO", "space_group": "Fm-3m", "property": "the optical frequencies, with the atoms that move in each", "method": {"name": "lattice dynamics at Γ, starting from the crystal as relaxed in r²SCAN", "program": "our DFT code", "run_in": "r²SCAN", "as_run": ["Our DFT code calculated the vibrations at Γ by perturbation theory in r²SCAN, for the relaxed crystal."], "in_general": "The harmonic frequencies at the zone centre of the primitive cell are calculated in the ground state's own method and magnetic order, for a metal or an insulator. They leave out the longitudinal shift, anharmonicity and the rest of the zone, so they can't show that a crystal is stable. Against 15 or more crystals' measurements, r²SCAN's and HSE06's highest frequency was typically 2 or 3% off, more if soft. Our DFT code gives the force constants, or VASP the forces on displaced atoms, from which our own scripts take them. The scripts impose the crystal's symmetry and the acoustic sum rule, and find the modes."}, "notes": ["Our DFT code calculated the vibrations at Γ by perturbation theory in r²SCAN, for the relaxed crystal."], "values": {"lowest_optical_vibration_at_Γ_in_cm⁻¹": 103, "highest_vibration_at_Γ_without_the_longitudinal_shift_in_cm⁻¹": 103}, "structure": {"cell": {"a": 5.544}, "sites": [["Ba", "4a", 0, 0, 0], ["O", "4b", 0.5, 0.5, 0.5]], "relaxed_in": "r²SCAN", "starting_structure": "a measured one from the Crystallography Open Database"}, "notes_on_the_results": {"notes": ["Optical vibrations at Γ in cm⁻¹: 103 (×3). Its kinetic energy is 90% O and 10% Ba. In a polar crystal these are the transverse frequencies.", "Each element's frequency in cm⁻¹, if one of its atoms moved in every primitive cell, all in step, with the other atoms held, as a root mean square over sites and directions: Ba 33 and O 98. That leaves out the forces between an atom and its own copies, the nearest 3.9 Å away, so an atom that moved alone could be far faster. The root mean square of all the frequencies at Γ, with the three acoustic ones as zero, is 73 cm⁻¹."]}, "run_times": {"this_calculation": ["Our DFT code, r²SCAN DFPT Γ-point phonons with their ground state (2 atoms, 7×7×7 k-mesh): 5 s on 4 vCPUs (Intel Xeon)."]}}